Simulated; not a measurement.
{"step": "Si–Si + H₂O → Si–OH + H–Si", "site": "a vacancy of O", "place": "0.1 Å into the amorphous SiO₂ from interface 1, Si(001) under SiO₂", "stack": "SiO₂ on Si(001) (model 3)", "series": ["the reactions of one O vacancy (at O203, a vacancy of O) in a stack of SiO₂ on Si(001) (model 3), by the reagent", "the step Si–Si + H₂O → Si–OH + H–Si, at the O vacancy of amorphous SiO₂ in a stack of SiO₂ on Si(001) (model 3), by its depth at interface 1, Si(001) under SiO₂", "Si–Si + H₂O → Si–OH + H–Si, at the vacancy that O203 leaves in a stack of SiO₂ on Si(001) (model 3), and in stacks of the same bonding, by the channel's share of Ge"], "model": "The clean cell has 208 atoms and is 10.9 × 10.9 Å in the plane. It repeats 18 Å of Si and 12 Å of amorphous SiO₂, with no vacuum. In the plane the Si has r²SCAN's lattice constant (a = 5.444 Å). The film is one small, fully bonded network of about 2.2 g/cm³, which stands in for the glass. The channel's atoms with one, two and three bonds to O number 2, 5 and 2 at interface 1, and 2, 5 and 0 at interface 2. The cell is one of 48 networks that were annealed by switching bonds under a model of springs, with six H atoms on chosen sorts of site. The learned potential PET-MAD relaxed the lowest, and r²SCAN chose among eight for a low energy, a clean gap, a small field in the channel and a usual density. The cell was aged until 47 anneals and pushes with PET-MAD proposed nothing that r²SCAN put 0.01 eV lower. r²SCAN then relaxed its atoms and its period. A real interface has many local structures, and this is only one. The disorder of so small a cell leaves a built-in field of about 0.5 V/nm in the film, in HSE06, which shifts its levels with depth.", "method": "Plane-wave PAW DFT in our DFT code, with waves that fade out about a cutoff of 510 eV and end at 561, the one k-point (¼, ¼, ¼) and 0.01 eV of Gaussian smearing. A model of springs sketched routes for this step, with its possible partners and the sides from which they meet. A learned potential followed those, and proposed 3 routes. The meta-GGA r²SCAN took a single point at each one's top, and relaxed the ends of each, with all atoms free in a fixed lattice. It ran a climbing-image nudged elastic band of five inner images on 2 of them, and the one with about the lowest top is given, with a preference for the named bonds and for low ends. The screened hybrid HSE06 then relaxed that route's ends and band again. The values in the double range-separated hybrid HISS are single points on HSE06's structures. The values in r²SCAN+rVV10 and the GGA RPBE are single points on r²SCAN's structures. The periodic images of each stage's fitted dipole are removed by this study's own model of layered dielectrics. Every functional's start, top and end were solved with a search for lower electronic states. This is one step at one site of one model, and another mechanism can be lower. The energies have no vibrations, tunnelling or temperature.", "known_errors": "Against 10 measured activation energies of H₂'s reaction with dangling bonds and of the H's loss, with zero-point terms, HSE06 was 0.35 eV off on average (16% of their size). That missed our marks, but beat predicting no change between like cases. The others' mean misses were: HISS 0.36 eV (17%), r²SCAN 0.39 eV (18%). At the Si and Ge of a channel, its barriers counted from H₂ in the gas were on average 0.33 eV too low (21%), and its energies to free an H atom 0.48 eV too high (18%). Some of the measured barriers count from H₂ dissolved in the oxide, which could move that first error by 0.1 eV (6%) either way. Those are all in Si, SiGe, SiC or SiO₂, and no other material's, passivant's or step's energy was checked. In 162 cases drawn at random, a wider search from another seed found a top over 0.1 eV lower in r²SCAN for 11, by up to 1.05 eV (65% of its barrier). In 124 cases, VASP's r²SCAN barrier on the same structures differed by 0.01 eV on average (0.9%). A site alone was relaxed once from the clean stack's structure, with no search for lower forms. ", "conventions": "The reaction energy is the end's less the start's. Each is this route's own local minimum, with the reactants or the products side by side, and their lowest form can lie well under it. Atoms keep their numbers in the clean stack, but for added ones and the site's own H, which follow those, and z runs across the layers. Each near atom is given in one periodic image, so a bond may cross the cell's edge. An IAO charge is an atom's charge in our DFT code's intrinsic atomic orbitals.", "bonds_in_HSE06": {"broken": ["Si98–Si123", "O209–H211"], "formed": ["Si98–H211", "Si123–O209"]}, "barrier_eV": {"HSE06": 1.73, "HISS": 1.89, "r²SCAN": 1.75, "r²SCAN+rVV10": 1.74, "RPBE": 1.7}, "reverse_barrier_eV": {"HSE06": 2.42, "HISS": 2.7, "r²SCAN": 2.42, "r²SCAN+rVV10": 2.39, "RPBE": 2.17}, "reaction_energy_eV": {"HSE06": -0.68, "HISS": -0.81, "r²SCAN": -0.67, "r²SCAN+rVV10": -0.64, "RPBE": -0.47}, "eV over the neutral site alone and H₂O in the gas": {"start": {"HSE06": 0.37, "HISS": 0.28, "r²SCAN": 0.13, "r²SCAN+rVV10": -0.08, "RPBE": 0.94}, "top": {"HSE06": 2.11, "HISS": 2.17, "r²SCAN": 1.87, "r²SCAN+rVV10": 1.66, "RPBE": 2.64}, "end": {"HSE06": -0.31, "HISS": -0.53, "r²SCAN": -0.54, "r²SCAN+rVV10": -0.72, "RPBE": 0.47}}, "agreement_of_the_functionals": {"spread_of_the_barrier": "0.19 eV, or 11% of HSE06's barrier", "all_give_the_reaction_energy_one_sign": true}, "paths": {"HSE06": {"distance_along_it_angstrom": [0.0, 1.1, 2.28, 3.36, 4.51, 5.5, 6.55], "uncorrected_energy_eV": [0.0, 0.16, 0.81, 1.75, -0.03, -0.56, -0.68], "lengths_angstrom": {"Si98–Si123": [2.48, 2.5, 2.67, 3.24, 3.7, 3.79, 3.76], "Si98–H211": [2.73, 2.61, 2.35, 1.92, 1.44, 1.46, 1.47], "Si123–O209": [2.98, 2.61, 2.06, 1.84, 1.65, 1.63, 1.64], "O209–H211": [0.96, 0.96, 0.96, 1.04, 1.87, 2.14, 2.24]}}, "r²SCAN": {"distance_along_it_angstrom": [0.0, 0.75, 2.22, 3.33, 4.41, 5.54, 6.36], "uncorrected_energy_eV": [0.0, 0.07, 0.76, 1.76, 0.01, -0.59, -0.67], "lengths_angstrom": {"Si98–Si123": [2.48, 2.49, 2.65, 3.19, 3.63, 3.77, 3.75], "Si98–H211": [2.75, 2.67, 2.35, 1.88, 1.44, 1.46, 1.47], "Si123–O209": [2.98, 2.79, 2.1, 1.86, 1.66, 1.64, 1.64], "O209–H211": [0.96, 0.96, 0.97, 1.07, 1.89, 2.18, 2.25]}}}, "hydrogen's_vibrations_in_r²SCAN": {"moving_atoms_with_all_others_held": ["H211"], "harmonic_modes_per_cm": {"start": [599, 1145, 3633], "top": ["317i", 1103, 1933], "end": [717, 955, 2221]}, "zero_point_energy_to_add_eV": {"barrier": {"H": -0.145, "D": -0.103}, "reverse_barrier": {"H": -0.053, "D": -0.038}, "reaction_energy": {"H": -0.092, "D": -0.065}}}, "rates": {"about": "Estimates as (kT/h) exp(−barrier/kT), with any zero-point term above, and with no entropy or tunnelling. They are for atoms that already lie as at that end, so the supply of a reactant isn't in them. A barrier under 0.15 eV has none, nor has a path with no top between its ends, or an end that is held or that lies over a dip. The isotope ratio is from the harmonic partition functions of the modes above. An error of 0.1 eV is a factor of 18 at 125 °C, and of 6 at 400 °C.", "forward at 125 °C": {"log10_per_second": {"HSE06": -7.1, "HISS": -9.2, "r²SCAN": -7.4, "r²SCAN+rVV10": -7.3, "RPBE": -6.8}, "spread_in_decades": 2.4, "rate_over_that_with_D_for_every_moving_H": 3.9}, "forward at 400 °C": {"log10_per_second": {"HSE06": 1.3, "HISS": 0.1, "r²SCAN": 1.1, "r²SCAN+rVV10": 1.2, "RPBE": 1.5}, "spread_in_decades": 1.4, "rate_over_that_with_D_for_every_moving_H": 2.4}, "reverse at 125 °C": {"log10_per_second": {"HSE06": -17.0, "HISS": -20.6, "r²SCAN": -17.0, "r²SCAN+rVV10": -16.7, "RPBE": -13.9}, "spread_in_decades": 6.7, "rate_over_that_with_D_for_every_moving_H": 1.8}, "reverse at 400 °C": {"log10_per_second": {"HSE06": -4.6, "HISS": -6.7, "r²SCAN": -4.6, "r²SCAN+rVV10": -4.3, "RPBE": -2.7}, "spread_in_decades": 4.0, "rate_over_that_with_D_for_every_moving_H": 1.6}}, "electrons_in_HSE06": {"gap of Si, eV": 1.13, "start": {"iao_charges": {"O209": -0.76, "H210": 0.37, "H211": 0.39, "Si123": 1.45, "Si98": 0.45}}, "top": {"iao_charges": {"O209": -0.67, "H210": 0.4, "H211": 0.3, "Si123": 1.73, "Si98": 0.22}, "localised orbitals over the valence edge of Si": [{"eV": -0.12, "spin": "both", "filling": 1.0, "largest_shares": {"Si98": 0.2, "H211": 0.12, "Si95": 0.08, "O209": 0.05}}]}, "end": {"iao_charges": {"O209": -0.84, "H210": 0.41, "H211": -0.13, "Si123": 1.81, "Si98": 0.66}}}, "ends_in_HSE06": {"start": [{"atom": "O209", "bonds_angstrom": {"H210": 0.961, "H211": 0.962}, "bond_angles_degrees": [105.2]}, {"atom": "H210", "bonds_angstrom": {"O209": 0.961}}, {"atom": "H211", "bonds_angstrom": {"O209": 0.962}}, {"atom": "Si123", "bonds_angstrom": {"O188": 1.612, "O171": 1.639, "O152": 1.65, "Si98": 2.481}, "bond_angles_degrees": [102.8, 107.1, 107.7, 108.4, 111.0, 119.1]}, {"atom": "Si98", "bonds_angstrom": {"O208": 1.706, "Si95": 2.283, "Si90": 2.326, "Si123": 2.481}, "bond_angles_degrees": [97.6, 100.0, 106.8, 113.2, 115.2, 124.5]}], "end": [{"atom": "O209", "bonds_angstrom": {"H210": 0.959, "Si123": 1.641}, "bond_angles_degrees": [118.1]}, {"atom": "H210", "bonds_angstrom": {"O209": 0.959}}, {"atom": "H211", "bonds_angstrom": {"Si98": 1.471}}, {"atom": "Si123", "bonds_angstrom": {"O188": 1.599, "O152": 1.623, "O171": 1.623, "O209": 1.641}, "bond_angles_degrees": [96.9, 104.1, 104.7, 112.0, 117.2, 122.5]}, {"atom": "Si98", "bonds_angstrom": {"H211": 1.471, "O208": 1.663, "Si90": 2.266, "Si95": 2.279}, "bond_angles_degrees": [90.8, 108.0, 108.4, 110.1, 117.8, 120.0]}]}, "near_atoms_in_HSE06_angstrom": {"start": {"H211": [-1.2, 0.91, 0.59], "O209": [-0.65, 0.49, 1.25], "H210": [-1.1, -0.33, 1.47], "Si98": [-0.3, -0.3, -1.69], "Si123": [1.34, -1.26, -0.1], "O208": [-1.58, 0.74, -1.24], "O200": [-0.01, 2.87, 0.81], "O152": [2.64, -0.26, 0.09], "O188": [0.85, -1.69, 1.37], "O157": [-1.57, -1.9, 2.34], "O171": [1.9, -2.67, -0.73], "Si95": [1.1, 0.93, -3.02], "Si103": [2.19, 2.4, -1.47], "Si125": [3.22, 1.25, 0.37], "O108": [-2.35, -2.19, -1.42], "Si117": [-0.16, 2.88, 2.44], "Si127": [-0.06, -2.49, 2.42], "O198": [0.85, 1.96, 3.28], "Si90": [-1.56, -1.85, -2.88], "Si99": [-2.82, 1.69, -1.79], "O201": [3.02, 1.52, 1.97], "O166": [-3.14, 0.15, 2.79], "O183": [-1.68, 2.51, 2.85], "Si124": [-3.01, -1.48, 2.97], "O190": [-3.61, 2.31, -0.5], "Si126": [-2.36, 1.28, 3.65], "O193": [2.27, -0.24, 3.86], "O168": [-1.21, 0.45, 4.42], "Si101": [2.58, -3.63, -1.86], "O158": [0.55, -2.27, 3.89], "Si84": [-0.37, 2.06, -4.48], "H109": [4.93, -0.76, -0.6], "Si81": [-3.05, -0.77, -4.44]}, "top, those over 0.1 Å from the start": {"H211": [0.0, 0.0, 0.0], "O209": [0.41, -0.13, 0.94], "H210": [-0.31, -0.57, 1.47], "Si98": [-0.46, -0.23, -1.85], "Si123": [1.63, -1.37, 0.35], "O208": [-1.72, 0.82, -1.37], "O200": [0.02, 2.74, 0.83], "O152": [2.89, -0.37, 0.25], "O188": [1.43, -2.16, 1.75], "O157": [-1.16, -1.82, 2.29], "O171": [1.83, -2.61, -0.68], "Si95": [1.03, 0.95, -3.09], "Si117": [-0.08, 2.79, 2.45], "Si127": [0.2, -2.66, 2.66], "O198": [0.86, 1.74, 3.24], "Si90": [-1.66, -1.81, -2.98], "Si99": [-2.93, 1.78, -1.89], "O166": [-2.95, 0.06, 2.73], "O183": [-1.6, 2.41, 2.83], "Si124": [-2.69, -1.54, 2.88], "O190": [-3.67, 2.47, -0.61], "O193": [2.36, -0.31, 3.93], "Si101": [2.49, -3.57, -1.85], "O158": [0.62, -2.35, 4.18], "Si81": [-3.15, -0.73, -4.51]}, "end, those over 0.1 Å from the start": {"H211": [-0.29, -1.3, -0.96], "O209": [1.02, -0.02, 0.33], "H210": [0.11, -0.12, 0.61], "Si98": [-0.64, -0.3, -1.98], "Si123": [2.02, -1.31, 0.48], "O208": [-1.74, 0.76, -1.33], "O200": [0.02, 2.74, 0.87], "O152": [3.41, -0.47, 0.55], "O188": [1.53, -2.03, 1.82], "O157": [-1.14, -1.76, 2.19], "O171": [2.09, -2.49, -0.63], "Si103": [2.26, 2.18, -1.34], "Si125": [3.49, 1.18, 0.56], "O108": [-2.42, -2.2, -1.63], "Si117": [-0.05, 2.85, 2.48], "Si127": [0.21, -2.55, 2.59], "O198": [0.88, 1.8, 3.25], "Si90": [-1.78, -1.86, -3.16], "Si99": [-2.9, 1.77, -1.89], "O201": [3.16, 1.57, 2.12], "O166": [-2.9, 0.16, 2.69], "O183": [-1.58, 2.51, 2.9], "Si124": [-2.64, -1.45, 2.8], "O190": [-3.59, 2.51, -0.61], "O193": [2.36, -0.26, 3.98], "Si101": [2.57, -3.54, -1.81], "O158": [0.57, -2.29, 4.14], "H109": [5.02, -0.75, -0.71], "Si81": [-3.22, -0.74, -4.61]}}, "other_routes_in_r²SCAN": ["Its top lies 0.20 eV under the given one's, and in it Si123–O209 also forms."], "run_times": ["r²SCAN relaxation in our DFT code (208 atoms): 37 s on 16 vCPUs (AMD EPYC).", "r²SCAN single point with a search for lower states in our DFT code, 5 runs (207 to 210 atoms): 67 to 163 s each on 16 vCPUs (AMD EPYC, Intel Xeon).", "sketches of the reaction's routes from a model of springs: 4 s on 2 vCPUs (AMD EPYC).", "searches for saddles and their ends with a learned potential, and not DFT (210 atoms): 79 s on one shared H100.", "r²SCAN single point in our DFT code, 3 runs (210 atoms): 44 to 60 s each on 16 vCPUs (AMD EPYC 9755, Intel Xeon).", "r²SCAN relaxation of a reaction's end in our DFT code, 7 runs (207 to 210 atoms): 50 to 423 s each on 16 vCPUs (AMD EPYC, Intel Xeon).", "r²SCAN elastic band in our DFT code, 2 runs (210 atoms): 746 to 1,689 s each on 16 vCPUs (AMD EPYC, Intel Xeon).", "HSE06 relaxation in our DFT code (208 atoms): 17 s on one H200.", "HSE06 single point with a search for lower states in our DFT code (208 atoms): 27 s on one H200.", "HSE06 relaxation of a reaction's end in our DFT code (210 atoms): 291 s on 16 vCPUs (Intel Xeon 6975P-C).", "HSE06 relaxation of a reaction's end in our DFT code, 2 runs (207 to 210 atoms): 13 s each on one H100.", "HSE06 elastic band in our DFT code (210 atoms): 75 s on one H100.", "HSE06 single point with a search for lower states in our DFT code, 4 runs (207 to 210 atoms): 26 to 28 s each on one H100.", "HISS single point with a search for lower states in our DFT code, 4 runs (207 to 210 atoms): 40 to 46 s each on one H100.", "HISS single point with a search for lower states in our DFT code (208 atoms): 50 s on one H200.", "RPBE single point with a search for lower states in our DFT code, 5 runs (207 to 210 atoms): 41 to 98 s each on 16 vCPUs (AMD EPYC, Intel Xeon).", "r²SCAN+rVV10 single point with a search for lower states in our DFT code, 5 runs (207 to 210 atoms): 58 to 141 s each on 16 vCPUs (AMD EPYC, Intel Xeon).", "r²SCAN displacements of hydrogen in our DFT code, 3 runs (210 atoms): 96 to 197 s each on 16 vCPUs (AMD EPYC, Intel Xeon)."]}